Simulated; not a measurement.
{"step": "As–H + H in a bond of the channel → bare As + H₂, in a cell of charge −1", "site": "a dangling bond on As, backed by two Ga and one Al", "place": "1.0 Å into the GaAs from interface 2, the lower As-terminated (001) face of GaAs under Al₂O₃", "stack": "Al₂O₃ on As-terminated GaAs(001)", "series": ["H that takes the H off one passivated site (at H107, a dangling bond on As, backed by two Ga and one Al) in a stack of Al₂O₃ on As-terminated GaAs(001), by that H", "the step X–H + H in a bond of the channel → bare X + H₂, in a cell of charge −1 (X is the site's own atom), at the dangling bonds in a stack of Al₂O₃ on As-terminated GaAs(001)"], "model": "The clean cell has 242 atoms and is 11.3 × 11.3 Å in the plane. It repeats 19 Å of GaAs and 12 Å of amorphous Al₂O₃, with no vacuum. The cell is a periodic stack of 19 Å of GaAs(001), at its own r²SCAN lattice in the plane, and 12 Å of amorphous Al₂O₃, of about 3.1 g/cm³. The channel's two faces have 12 As–Al and 4 As–H bonds, and 4 As–As between their own atoms. The film has just enough oxygen to close every shell. The learned potentials NEP89 and PET-MAD melted the film and cooled it over about 110 ps, with restraints that kept the faces' chosen bonds, the layers and a small dipole, and kept it from crystallising. It was chosen from several such quenches for a clean gap and a weak field in the channel, in r²SCAN. r²SCAN made and undid 24 defects in it, to let it settle, and relaxed its atoms and its period. A real interface has many local structures, and this is only one model. Its faces' As was allowed to bond to the film's metal but not to O, which sets a large dipole. Eight As atoms there are threefold. In HSE06 the film's bands, and probably its defects' levels with them, lie 1.0 eV lower against the channel than on a cation-terminated (001) face, and the barrier for electrons is 0.4 eV in place of 1.4. Measured barriers are nearer the latter.", "method": "Plane-wave PAW DFT in our DFT code, with waves that fade out about a cutoff of 510 eV and end at 561, the one k-point (¼, ¼, ¼) and 0.01 eV of Gaussian smearing. A model of springs sketched routes for this step, with its possible partners and the sides from which they meet. A learned potential followed those, and proposed 4 routes. The meta-GGA r²SCAN took a single point at each one's top, and relaxed the ends of each, with all atoms free in a fixed lattice. It ran a climbing-image nudged elastic band of five inner images on 2 of them, and the one with about the lowest top is given, with a preference for the named bonds and for low ends. The screened hybrid HSE06 then relaxed that route's ends and band again. The values in the double range-separated hybrid HISS are single points on HSE06's structures. A charge's periodic images are removed by this study's own solution of Komsa and Pasquarello's model for layered dielectrics. A band edge is the bulk's in the same functional, lined up by the potential in its layer. Every functional's start, top and end were solved with a search for lower electronic states. This is one step at one site of one model, and another mechanism can be lower. The energies have no vibrations, tunnelling or temperature.", "known_errors": "Against 10 measured activation energies of H₂'s reaction with dangling bonds and of the H's loss, with zero-point terms, HSE06 was 0.35 eV off on average (16% of their size). That missed our marks, but beat predicting no change between like cases. The others' mean misses were: HISS 0.36 eV (17%), r²SCAN 0.39 eV (18%). At the Si and Ge of a channel, its barriers counted from H₂ in the gas were on average 0.33 eV too low (21%), and its energies to free an H atom 0.48 eV too high (18%). Some of the measured barriers count from H₂ dissolved in the oxide, which could move that first error by 0.1 eV (6%) either way. Those are all in Si, SiGe, SiC or SiO₂, and no other material's, passivant's or step's energy was checked. This stack's HSE06 barrier for holes from GaAs into amorphous Al₂O₃, as a mean over its interfaces, is 1.01 eV (36%) over the median of 3 laboratories' measurements, which span 0.7 eV. This stack's HSE06 barrier for electrons from the valence edge of GaAs into amorphous Al₂O₃, as a mean over its interfaces, is 1.87 eV (54%) under the median of 2 laboratories' measurements. In 162 cases drawn at random, a wider search from another seed found a top over 0.1 eV lower in r²SCAN for 11, by up to 1.05 eV (65% of its barrier). In 124 cases, VASP's r²SCAN barrier on the same structures differed by 0.01 eV on average (0.9%).", "notes": ["In HSE06 and r²SCAN H244 starts on Ga9 alone, and not midway in a bond."], "conventions": "The reaction energy is the end's less the start's. Each is this route's own local minimum, with the reactants or the products side by side, and their lowest form can lie well under it. Atoms keep their numbers in the clean stack, but for added ones and the site's own H, which follow those, and z runs across the layers. Each near atom is given in one periodic image, so a bond may cross the cell's edge. An IAO charge is an atom's charge in our DFT code's intrinsic atomic orbitals. This thin cell's gap is wider than the bulk's, so it can hold a carrier on atoms that it would leave in a thick layer.", "bonds_in_HSE06": {"broken": ["As3–H243", "Ga9–H244", "Al180–O194", "O215–Al223"], "formed": ["As1–Ga9", "O125–Al217", "H243–H244"]}, "barrier_eV": {"HSE06": 1.06, "HISS": 1.26, "r²SCAN": 1.0}, "reverse_barrier_eV": {"HSE06": 1.1, "HISS": 1.27, "r²SCAN": 1.09}, "reaction_energy_eV": {"HSE06": -0.04, "HISS": 0.0, "r²SCAN": -0.09}, "agreement_of_the_functionals": {"spread_of_the_barrier": "0.26 eV, or 25% of HSE06's barrier", "all_give_the_reaction_energy_one_sign": true}, "paths": {"HSE06": {"distance_along_it_angstrom": [0.0, 1.04, 2.11, 3.25, 4.3, 5.0, 5.98], "uncorrected_energy_eV": [0.0, 0.32, 1.07, 0.16, 0.01, 0.03, -0.02], "lengths_angstrom": {"As1–Ga9": [3.5, 3.28, 3.1, 2.67, 2.65, 2.66, 2.66], "As3–H243": [1.52, 1.52, 1.71, 2.43, 2.36, 2.63, 3.1], "Ga9–H244": [1.63, 1.65, 1.85, 2.52, 2.61, 2.84, 3.26], "Ga16–H244": [2.46, 2.01, 2.29, 2.49, 2.56, 2.64, 3.18], "As24–H244": [2.74, 2.53, 2.49, 2.46, 2.75, 3.0, 3.11], "O125–Al217": [2.68, 2.73, 2.69, 2.44, 2.18, 2.14, 2.15], "Al180–O194": [2.11, 2.02, 2.05, 2.1, 2.52, 2.78, 2.83], "O215–Al223": [2.15, 2.11, 2.11, 2.17, 2.57, 2.69, 2.72], "H243–H244": [3.32, 2.34, 1.09, 0.75, 0.75, 0.75, 0.75]}}, "r²SCAN": {"distance_along_it_angstrom": [0.0, 0.92, 2.13, 3.33, 4.25, 5.02, 6.1], "uncorrected_energy_eV": [0.0, 0.22, 1.0, 0.11, -0.03, -0.01, -0.08], "lengths_angstrom": {"As1–Ga9": [3.51, 3.32, 3.13, 2.66, 2.65, 2.66, 2.66], "As3–H243": [1.52, 1.51, 1.69, 2.41, 2.35, 2.68, 3.09], "Ga9–H244": [1.61, 1.64, 1.81, 2.55, 2.62, 2.77, 3.32], "Ga16–H244": [2.46, 2.0, 2.28, 2.5, 2.58, 2.76, 3.23], "As24–H244": [2.75, 2.57, 2.51, 2.49, 2.74, 3.12, 3.21], "O125–Al217": [2.7, 2.73, 2.71, 2.45, 2.21, 2.16, 2.17], "Al180–O194": [2.13, 2.04, 2.07, 2.12, 2.52, 2.8, 2.86], "O215–Al223": [2.19, 2.14, 2.14, 2.21, 2.59, 2.72, 2.76], "H243–H244": [3.34, 2.53, 1.12, 0.75, 0.75, 0.75, 0.75]}}}, "hydrogen's_vibrations_in_r²SCAN": {"moving_atoms_with_all_others_held": ["H243", "H244"], "harmonic_modes_per_cm": {"start": [562, 601, 715, 734, 1683, 2047], "top": ["821i", 739, 790, 986, 1131, 1239], "end": [206, 224, 489, 511, 781, 4074]}, "zero_point_energy_to_add_eV": {"barrier": {"H": -0.09, "D": -0.064}, "reverse_barrier": {"H": -0.087, "D": -0.061}, "reaction_energy": {"H": -0.003, "D": -0.002}}}, "rates": {"about": "Estimates as (kT/h) exp(−barrier/kT), with any zero-point term above, and with no entropy or tunnelling. They are for atoms that already lie as at that end, so the supply of a reactant isn't in them. A barrier under 0.15 eV has none, nor has a path with no top between its ends, or an end that is held or that lies over a dip. The isotope ratio is from the harmonic partition functions of the modes above. An error of 0.1 eV is a factor of 18 at 125 °C, and of 6 at 400 °C.", "forward at 125 °C": {"log10_per_second": {"HSE06": 0.6, "HISS": -1.9, "r²SCAN": 1.4}, "spread_in_decades": 3.3, "rate_over_that_with_D_for_every_moving_H": 2.5}, "forward at 400 °C": {"log10_per_second": {"HSE06": 5.9, "HISS": 4.4, "r²SCAN": 6.3}, "spread_in_decades": 1.9, "rate_over_that_with_D_for_every_moving_H": 1.9}, "reverse at 125 °C": {"log10_per_second": {"HSE06": 0.1, "HISS": -2.1, "r²SCAN": 0.2}, "spread_in_decades": 2.3, "rate_over_that_with_D_for_every_moving_H": 3.7}, "reverse at 400 °C": {"log10_per_second": {"HSE06": 5.6, "HISS": 4.3, "r²SCAN": 5.6}, "spread_in_decades": 1.3, "rate_over_that_with_D_for_every_moving_H": 2.6}}, "electrons_in_HSE06": {"gap of GaAs, eV": 1.25, "start": {"iao_charges": {"H243": 0.03, "H244": -0.16, "As3": -0.14, "Ga16": 0.11, "As24": -0.09}}, "top": {"iao_charges": {"H243": 0.06, "H244": -0.15, "As3": -0.24, "Ga16": 0.13, "As24": -0.09}, "localised orbitals over the valence edge of GaAs": [{"eV": 0.37, "spin": "both", "filling": 1.0, "largest_shares": {"H244": 0.17, "As3": 0.15, "As6": 0.1, "H243": 0.06}}]}, "end": {"iao_charges": {"H243": -0.03, "H244": 0.0, "As3": -0.37, "Ga16": 0.1, "As24": -0.09}, "localised orbitals over the valence edge of GaAs": [{"eV": -0.17, "spin": "both", "filling": 1.0, "largest_shares": {"As3": 0.39, "As6": 0.09}}]}}, "ends_in_HSE06": {"start": [{"atom": "H243", "bonds_angstrom": {"As3": 1.521}}, {"atom": "H244", "bonds_angstrom": {"Ga9": 1.627}}, {"atom": "As3", "bonds_angstrom": {"H243": 1.521, "Ga11": 2.451, "Ga12": 2.472, "Al184": 2.788}, "bond_angles_degrees": [90.6, 92.1, 93.6, 104.3, 118.1, 137.1]}, {"atom": "Ga16", "bonds_angstrom": {"As6": 2.496, "As7": 2.557, "As24": 2.575, "As21": 2.582}, "bond_angles_degrees": [92.0, 98.3, 102.2, 116.6, 122.1, 124.1]}, {"atom": "As24", "bonds_angstrom": {"Ga11": 2.442, "Ga32": 2.456, "Ga27": 2.471, "Ga16": 2.575}, "bond_angles_degrees": [103.1, 104.3, 105.1, 111.7, 112.7, 119.2]}], "end": [{"atom": "H243", "bonds_angstrom": {"H244": 0.755}}, {"atom": "H244", "bonds_angstrom": {"H243": 0.755}}, {"atom": "As3", "bonds_angstrom": {"Ga11": 2.438, "Ga12": 2.445, "Al184": 2.792}, "bond_angles_degrees": [97.2, 112.3, 121.1]}, {"atom": "Ga16", "bonds_angstrom": {"As6": 2.513, "As7": 2.527, "As21": 2.534, "As24": 2.553}, "bond_angles_degrees": [91.8, 96.0, 103.5, 118.0, 123.5, 124.1]}, {"atom": "As24", "bonds_angstrom": {"Ga27": 2.457, "Ga32": 2.493, "Ga11": 2.524, "Ga16": 2.553}, "bond_angles_degrees": [101.4, 106.5, 109.5, 110.8, 113.8, 114.3]}]}, "near_atoms_in_HSE06_angstrom": {"start": {"H244": [-0.98, -0.78, 1.13], "H243": [0.61, 0.68, -1.38], "Ga9": [-0.02, -1.69, 0.18], "Ga16": [-2.22, 0.54, -0.53], "As24": [-0.95, 1.96, 1.21], "As17": [1.96, -0.8, 1.33], "Ga27": [0.5, 0.6, 2.67], "As3": [1.66, 1.75, -1.65], "As6": [-1.17, -1.28, -1.88], "Ga12": [3.29, 0.54, -0.23], "Ga11": [0.57, 3.32, -0.12], "As22": [-0.85, -3.66, 1.41], "As21": [-3.73, -0.78, 1.09], "Ga30": [-2.35, -2.19, 2.64], "As38": [-0.92, -0.82, 4.12], "Al180": [-0.16, -0.93, -4.23], "As7": [-3.24, 2.62, -1.62], "O196": [1.7, -0.58, -4.17], "As2": [4.16, -1.25, -1.64], "O215": [-0.13, 1.06, -4.69], "Al184": [1.7, 1.27, -4.4], "As1": [1.39, -4.34, -1.61], "Ga32": [-2.23, 3.32, 2.8], "As20": [4.8, 2.01, 1.14], "O125": [3.57, 1.42, -4.24], "O208": [1.69, 3.15, -4.63], "Al154": [4.57, 0.03, -3.66], "O194": [-0.09, -1.0, -6.34], "Al221": [3.62, 3.24, -4.55], "Al223": [0.13, 0.66, -6.78], "O116": [3.62, 4.95, -3.96], "O227": [5.49, 3.32, -4.02], "Al217": [3.39, 1.56, -6.91]}, "top, those over 0.1 Å from the start": {"H244": [0.0, 0.0, 0.0], "H243": [0.57, 0.59, -0.73], "Ga9": [0.27, -1.82, -0.19], "Ga16": [-2.15, 0.48, -0.61], "As3": [1.57, 1.64, -1.63], "As6": [-1.26, -1.46, -2.03], "As22": [-0.81, -3.51, 1.35]}, "end, those over 0.1 Å from the start": {"H244": [0.8, 0.76, -1.28], "H243": [0.28, 0.24, -1.1], "Ga9": [0.37, -2.29, -0.22], "Ga16": [-2.26, 0.49, -0.46], "As24": [-0.83, 1.93, 1.09], "As17": [1.92, -0.84, 1.13], "Ga27": [0.52, 0.53, 2.59], "As3": [2.42, 2.35, -1.85], "As6": [-1.38, -1.51, -1.69], "Ga12": [3.35, 0.65, -0.36], "Ga11": [0.8, 3.29, -0.29], "Al180": [-0.22, -0.9, -3.81], "As7": [-3.24, 2.53, -1.58], "O196": [1.66, -0.59, -4.01], "O215": [-0.21, 0.98, -4.26], "Al184": [1.6, 1.27, -4.3], "As1": [1.4, -4.38, -1.52], "Ga32": [-2.15, 3.27, 2.72], "O125": [3.52, 1.36, -4.5], "O194": [-0.14, -1.01, -6.64], "Al221": [3.51, 3.25, -4.41], "Al223": [0.12, 0.62, -6.94], "O116": [3.54, 5.03, -3.96], "Al217": [3.36, 1.51, -6.63]}}, "other_routes_in_r²SCAN": ["Its start relaxed to quite another structure.", "Its top lies 0.86 eV under the given one's, and in it As1–As8 also forms."], "run_times": ["r²SCAN relaxation in our DFT code (242 atoms): 146 s on 16 vCPUs (AMD EPYC).", "r²SCAN single point with a search for lower states in our DFT code, 5 runs (241 to 243 atoms): 100 to 506 s each on 32 vCPUs (AMD EPYC, Intel Xeon).", "sketches of the reaction's routes from a model of springs: 3 s on 2 vCPUs (AMD EPYC).", "searches for saddles and their ends with a learned potential, and not DFT (243 atoms): 95 s on one shared H100.", "r²SCAN single point in our DFT code, 4 runs (243 atoms): 54 to 121 s each on 16 vCPUs (AMD EPYC, Intel Xeon, Intel Xeon 6975P-C).", "r²SCAN relaxation of a reaction's end in our DFT code, 9 runs (241 to 243 atoms): 145 to 1,091 s each on 16 vCPUs (AMD EPYC, Intel Xeon, Intel Xeon 6975P-C).", "r²SCAN elastic band in our DFT code, 2 runs (243 atoms): 1,217 to 2,409 s each on 32 vCPUs (AMD EPYC 9755).", "HSE06 relaxation in our DFT code (242 atoms): 32 s on one H200.", "HSE06 single point with a search for lower states in our DFT code (242 atoms): 48 s on one H200.", "HSE06 relaxation of a reaction's end in our DFT code, 3 runs (241 to 243 atoms): 371 to 1,518 s each on 32 vCPUs (AMD EPYC, Intel Xeon).", "HSE06 elastic band in our DFT code (243 atoms): 118 s on one H100.", "HSE06 single point with a search for lower states in our DFT code, 3 runs (243 atoms): 46 to 47 s each on one H100.", "HSE06 single point with a search for lower states in our DFT code (241 atoms): 2,234 s on 32 vCPUs (AMD EPYC).", "HISS single point with a search for lower states in our DFT code, 3 runs (243 atoms): 61 to 62 s each on one H100.", "HISS single point with a search for lower states in our DFT code (242 atoms): 74 s on one H200.", "HISS single point with a search for lower states in our DFT code (241 atoms): 2,384 s on 32 vCPUs (Intel Xeon).", "r²SCAN displacements of hydrogen in our DFT code, 3 runs (243 atoms): 793 to 1,098 s each on 16 vCPUs (Intel Xeon, Intel Xeon 6975P-C)."]}